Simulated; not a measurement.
{"formula": "AuSc4SeS2", "space_group": "P2/m", "property": "electric field gradients and quadrupole couplings", "method": {"name": "r²SCAN", "program": "dft", "known_error": "These runs use's own PAW data, which differ from the ground state's."}, "notes": ["The gradients are for atoms at rest. Vzz is the tensor's principal value of largest size. A coupling is the size of eQVzz/h, for the isotope's tabulated quadrupole moment Q (Stone, IAEA, INDC(NDS)-0833, 2021). A site's number counts its element's sites in the structure's order.", "Spin–orbit coupling is left out, which can move the gradients at and beside Au. In our tests it moved some heavy elements' by next to nothing, and Bi's in Bi₂Se₃ by over half."], "values": {"sites": {"Au": {"Vzz_1e21_V_per_m2": -23.2, "asymmetry": 0.65, "Vzz_axis": "at 48° to its shortest bond (to Sc)", "isotope": "197Au", "quadrupole_coupling_size_MHz": 307, "highest_NQR_line_MHz": 164}, "Sc1": {"Vzz_1e21_V_per_m2": -1.9, "asymmetry": 0.28, "isotope": "45Sc", "quadrupole_coupling_size_MHz": 10.1, "highest_NQR_line_MHz": 2.14}, "Sc2": {"Vzz_1e21_V_per_m2": 1.08, "asymmetry": 0.16, "isotope": "45Sc", "quadrupole_coupling_size_MHz": 5.74, "highest_NQR_line_MHz": 1.23}, "Se": {"Vzz_1e21_V_per_m2": 3.77, "asymmetry": 0.11}, "S1": {"Vzz_1e21_V_per_m2": 1.32, "asymmetry": 0.75, "isotope": "33S", "quadrupole_coupling_size_MHz": 2.22, "highest_NQR_line_MHz": 1.21}, "S2": {"Vzz_1e21_V_per_m2": -1.26, "asymmetry": 0.41, "isotope": "33S", "quadrupole_coupling_size_MHz": 2.11, "highest_NQR_line_MHz": 1.08}}}, "structure": {"cell": {"a": 6.544, "b": 3.705, "c": 6.704, "beta": 108.24}, "sites": [["Au", "1a", 0, 0, 0], ["Sc", "2m", 0.242, 0, 0.7331], ["Sc", "2n", 0.2546, 0.5, 0.2661], ["Se", "1e", 0.5, 0.5, 0], ["S", "1f", 0, 0.5, 0.5], ["S", "1g", 0.5, 0, 0.5]], "relaxed_in": "r²SCAN", "starting_structure": "a calculated one from the Alexandria database"}, "ground_state": {"method": "r²SCAN", "program": "dft", "energy_above_hull_meV_per_atom": 83, "magnetic_order": "none"}, "notes_on_the_results": {"notes": ["By Löwdin's projections in the DFT code, Au's d orbitals hold 9.59 electrons, and dxy + dx²−y² − (dxz + dyz)/2 − dz² is +0.02, with z along the axis of Vzz. These counts move charge from anions to cations, so they compare only between sites with like neighbours, and to about 0.03 electron. A positive imbalance makes Vzz more positive, but uneven p orbitals, which aren't counted, often outweigh it.", "The gradient at Au is less sure than the known error says. Those of linear gold(I) were 11 to 38% too small, and those of square-planar gold(III) up to 1.9 mm/s off, most of all where the measured one is near zero.", "At Sc1, Sc2, Se, S1 and S2, a coarser mesh of k-points may change the gradient by up to a quarter, or by 0.04 × 10²¹ V/m² where it is small."]}, "run_times": {"this_property": ["r²SCAN single point with electric field gradients (8 atoms, 2,574 k-points): 1.7 min on 16 vCPUs (Intel Xeon).", "r²SCAN single point with electric field gradients on a coarser k-mesh as a check (8 atoms, 1,152 k-points): 80 s on 4 vCPUs (Intel Xeon).", "r²SCAN single point (8 atoms, 560 k-points): 19 s on 16 vCPUs (Intel Xeon).", "Together these used 38 vCPU-minutes."]}}